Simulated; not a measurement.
{"formula": "Sr3CuAu", "space_group": "C2/m", "property": "Mössbauer parameters", "of": {"nucleus": "197Au"}, "method": {"name": "r²SCAN", "program": "dft", "known_error": "Those of linear gold(I) were 11 to 38% too small, and those of square-planar gold(III) up to 1.9 mm/s off, most of all where the measured one is near zero."}, "notes": ["Spin–orbit coupling is left out, which can move the gradients at and beside Au. In our tests it moved some heavy elements' by next to nothing, and Bi's in Bi₂Se₃ by over half.", "The line was fitted to shifts from −1.47 to +2.45 mm/s, so one outside that range may be further off."], "caution": "The crystal's structure or ground state is in some doubt; see the notes after the results.", "values": {"sites": {"Au": {"isomer_shift_mm_per_s": null, "quadrupole_splitting_mm_per_s": -1.43, "Vzz_1e21_V_per_m2": -13.3, "asymmetry": 0.33, "Vzz_axis": "at 88° to its shortest bond (to Sr)"}}}, "structure": {"cell": {"a": 17.338, "b": 4.327, "c": 9.006, "beta": 92.41}, "sites": [["Sr", "4i", 0.0515, 0, 0.3287], ["Sr", "4i", 0.2379, 0, 0.6861], ["Sr", "4i", 0.3946, 0, 0.0649], ["Cu", "4i", 0.2235, 0, 0.0403], ["Au", "4i", 0.3948, 0, 0.4251]], "relaxed_in": "r²SCAN", "starting_structure": "a calculated one from the Alexandria database"}, "ground_state": {"method": "r²SCAN", "program": "dft", "energy_above_hull_meV_per_atom": 64, "magnetic_order": "none"}, "notes_on_the_results": {"notes": ["The parameters are for atoms at rest. Velocities are for the γ ray of 77.3 keV. The splitting has the sign of eQVzz, for the ground level's tabulated quadrupole moment Q of +547 mb (Stone, IAEA, INDC(NDS)-0833, 2021).", "At Au the isomer shift comes out as +6.90 mm/s.", "By Löwdin's projections in the DFT code, Au's d orbitals hold 9.71 electrons, and dxy + dx²−y² − (dxz + dyz)/2 − dz² is 0.00, with z along the axis of Vzz. These counts move charge from anions to cations, so they compare only between sites with like neighbours, and to about 0.03 electron. A positive imbalance makes Vzz more positive, but uneven p orbitals, which aren't counted, often outweigh it.", "The isomer shift is against a source in Pt, from the density at the nucleus by a straight line that is fitted to the measured shifts of 12 sites. It misses those by nearly a fifth of their range, so the shift isn't given as a value.", "The remaining notes are on the crystal's structure and ground state.", "Started from a learned potential's guess instead, DFT relaxes the crystal into another form, with space group C2/m and 35.43 Å³ per atom, which is 9 meV per atom lower, and which the energy above the hull doesn't count."]}, "run_times": {"this_property": ["r²SCAN single point with electric field gradients (10 atoms, 1,260 k-points): 2.4 min on 16 vCPUs (Intel Xeon).", "r²SCAN single point with electric field gradients on a coarser k-mesh as a check (10 atoms, 600 k-points): 2.8 min on 4 vCPUs (Intel Xeon).", "r²SCAN single point (10 atoms, 270 k-points): 21 s on 16 vCPUs (AMD EPYC).", "Together these used 56 vCPU-minutes."]}}